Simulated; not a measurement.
{"formula": "TlBa2RuO6", "space_group": "C2/m", "property": "magnetic ground state among collinear orders", "method": {"name": "r²SCAN", "program": "dft", "known_error": "On insulators without a U in our tests, it told rightly whether a magnet has a net moment or is an antiferromagnet in 124 of 135, missed measured ordered moments by 0.4 μB on average, and gave an order to 9 of 22 that really have none. Its competing phases and elements may have used any of our builds. Put on one zero, their energies agreed within 0.13 meV per atom in nine of ten, but about one magnetic run in fifty ended in another state."}, "notes": ["The moments are spins alone, and a site's is that within a sphere whose radius is about 0.4 of its atom's shortest bond. That holds only a third to three quarters of a 4d or 5d ion's spin.", "A label such as O1 counts that element's sites, in the structure's order.", "The values with spin–orbit coupling rest on a further run, with no atom moved and the spins started along c. All the others leave it out.", "The magnetic orders were compared without spin–orbit coupling, which is strong on Ru, and can change which is lowest."], "caution": "Some of these results are doubtful; see the notes after them.", "values": {"magnetic_order": "antiferromagnetic", "kind_of_order_is_decided_in_this_method": true, "net_moment_μB_per_formula_unit": 0.0, "site_moments_μB": {"Ru": [1.58, -1.58], "O1": [0.12, -0.12], "O2": [0.12, -0.12]}, "with_spin_orbit": {"sizes_of_spin_moments_μB": {"Ru": 1.57}}, "without_it_on_the_same_k_points": {"sizes_of_spin_moments_μB": {"Ru": 1.58}}, "list_of_orders": [{"order": "the ground state's order (spins opposed in 3/5 of the Ru–Ru pairs at 5.89 Å and all at 5.94 Å)", "energy_meV_per_magnetic_atom": -11.9}, {"order": "spins opposed in 3/5 of the Ru–Ru pairs at 5.89 Å and none at 5.94 Å", "energy_meV_per_magnetic_atom": -9.2}, {"order": "spins opposed in 4/5 of the Ru–Ru pairs at 5.89 Å and none at 5.94 Å", "energy_meV_per_magnetic_atom": -8.0}, {"order": "spins opposed in 2/5 of the Ru–Ru pairs at 5.89 Å and all at 5.94 Å", "energy_meV_per_magnetic_atom": -7.1}, {"order": "parallel spins", "energy_meV_per_magnetic_atom": 0}]}, "structure": {"cell": {"a": 10.191, "b": 5.885, "c": 5.944, "beta": 125.48}, "sites": [["Tl", "2a", 0, 0, 0], ["Ba", "4i", 0.2494, 0, 0.7481], ["Ru", "2d", 0, 0.5, 0.5], ["O", "4i", 0.2663, 0, 0.2196], ["O", "8j", 0.0245, 0.2654, 0.2925]], "relaxed_in": "r²SCAN", "starting_structure": "a calculated one, made by putting other elements into a structure from the Materials Project or the Crystallography Open Database and relaxing it with the learned potential PET-OMat"}, "ground_state": {"method": "r²SCAN", "program": "dft", "energy_above_hull_meV_per_atom": 0}, "notes_on_the_results": {"notes": ["By their coarse meshes of k-points, the list's energies can be several meV off.", "Spins are opposed in 3/5 of the Ru–Ru pairs at 5.89 Å and in all at 5.94 Å. The spins form alternating (1 1 −1) layers, 4.2 Å apart.", "This is the lowest state found from seven collinear starts. The list's distances and energies, per Ru, are from rougher runs with fewer k-points, on the structure relaxed from parallel spins. With the full k-points, and relaxed only where that promised a gain, this state lies 11.8 meV per Ru below parallel spins. Relaxing this order promised next to no gain, so its structure is the one to which the parallel start relaxed. The list leaves out the state without moments, which lies at +1111.", "Without a U, the gap in r²SCAN of a compound with moments on an open d shell can be several times too narrow."]}}